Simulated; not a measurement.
{"title": "GaCl(g) → GaCl*, on H-covered InN(0001)", "sort": "adsorption of a growth species", "process": "epitaxy on InN from the vapour, or its doping, pretreatment or contamination", "equation": "GaCl(g) → GaCl*", "surface": "H-covered InN(0001): the face that ends in In. Three top atoms in four bear H. In the equation, * marks a group on the surface.", "molecules": ["gallium monochloride"], "series": [{"series": "adsorption of a growth species, as the crystal changes (reaction: GaCl(g) → GaCl*; face: (0001); cover: H; with one top atom in four uncovered)", "what_changes": "the crystal", "here": "InN"}, {"series": "adsorption of a growth species, as the reaction changes (crystal: InN; face: (0001); cover: H; with one top atom in four uncovered)", "what_changes": "the reaction", "here": "GaCl(g) → GaCl*"}, {"series": "adsorption of a growth species, as the face changes (reaction: GaCl(g) → GaCl*; crystal: InN; cover: H)", "what_changes": "the face", "here": "(0001), with one top atom in four uncovered"}], "method": {"slab": "The slab has 8 atomic layers, and was built at the bulk's r²SCAN+rVV10 lattice constants. Its lowest two layers are held, as is the underside's ending of H on three dangling bonds in four and BF₃ on the fourth. The top's reconstruction and cover were chosen, and weren't tested against others. For this record DFT relaxed all but the 45 held atoms of the slab's 126 (In₄₈B₃N₄₈H₁₈F₉), in a periodic cell of 12.25 by 12.25 Å at 120° (1.30 nm²) that is 27.5 Å high.", "dft": "Plane-wave PAW DFT in our DFT code, with a cutoff of 570 eV (around which the plane waves fade out), a 2×2 mesh of k-points shifted from Γ by 0.5 and 0.5 of a step, Gaussian smearing of 0.02 eV and a dipole correction. Each gas is one molecule in a box, at the same cutoff. Structures were converged on r²SCAN+rVV10's own forces, to 0.03 eV/Å unless a doubt says otherwise, by our optimiser, in which a learned potential only chooses the next point. Each energy is then a single point with a search for lower electronic states, magnetic ones included. The values in HSE06-D3(BJ), rev-vdW-DF2, RPBE and ωB97M-V are such single points on r²SCAN+rVV10's structures, and not those methods' own minima or saddles. RPBE has no dispersion term, so can put a state that dispersion binds, as it does a large adsorbed molecule, far too high.", "search": "Where a state's sites or forms were searched, that was done with the potential PET-MAD (PET-MAD-S 1.6, learned from r²SCAN without spin), with D3(BJ) added. DFT relaxed the lowest few, and its lowest is given, passing over any that were seen to have split or swapped atoms. A lower form may exist. The potential also began with the molecule inside the surface's bonds, and from the forms that like molecules took on like faces."}, "known_errors": ["This sort of step hasn't been checked against measurements. Where 17 of our saddles' energies from the gas were set against experiments, mostly for small molecules on silicon and metals, r²SCAN+rVV10 was off by 0.38 eV on average (70% of their mean size), and too low in 16. On the same structures the error was 0.30 eV (55%) in rev-vdW-DF2, 0.28 eV (51%) in RPBE.", "On our structures, mostly of non-metals, VASP's single points repeated 133 of r²SCAN+rVV10's barriers to 0.008 eV on average (1% of their mean size), and 159 reaction energies to 0.012 eV (1%). A finer k-mesh moved such values by under 0.01 eV on average (under 1%), and by 0.17 eV at most.", "Energies are electronic ones, extrapolated to no smearing, with no zero-point, thermal or entropy terms and no spin–orbit coupling. They hold for this slab and coverage, and the slab's size wasn't varied for this case."], "values": [{"quantity": "adsorption energy", "definition": "The energy with the molecule in the lowest place that was found, less that of the surface and the molecule apart, so it's negative where it binds. No path from the gas was calculated. Forms in which its metal takes a lattice atom's site, or its ligand passes to the surface, can lie lower, and were passed over. Forms in which it takes a covering atom from the surface, which can lie lower, were passed over.", "eV": {"r²SCAN+rVV10": -1.82, "HSE06-D3(BJ)": -1.92, "rev-vdW-DF2": -1.55, "RPBE": -0.93, "ωB97M-V": -1.62}, "agreement": "The slab's 4 methods with dispersion agree on the sign, and span 0.37 eV, or 20% of r²SCAN+rVV10's value. RPBE, without dispersion, has the same sign as r²SCAN+rVV10."}], "states": {"about": "All of these are r²SCAN+rVV10's, unless a key names another method. An atom's number is its place in the cell, and a bonded neighbour is any atom within about 1.3 times the sum of the covalent radii, which at a saddle can be a mere contact. A slab's gap and edges are those of the whole thin slab at its k-points, surface states and underside included, so they aren't the material's own. Those points omit Γ, so they can overstate even the slab's gap, and serve only to compare states. Where a molecule has no bound empty level, its LUMO is a state of its box. The dipole is the whole cell's, and is positive where its positive end is on top.", "each": [{"state": "the surface", "formula": "In₄₈B₃N₄₈H₁₈F₉", "forms_relaxed_by_dft": 1, "gap_eV": {"r²SCAN+rVV10": 1.37, "HSE06-D3(BJ)": 1.99}, "band_edges_from_the_vacuum_eV": {"r²SCAN+rVV10": {"highest_filled": -6.63, "lowest_empty": -5.27}, "HSE06-D3(BJ)": {"highest_filled": -7.07, "lowest_empty": -5.08}}, "dipole_e_Å": 0.77}, {"state": "GaCl in the gas", "formula": "GaCl", "bonded_neighbours_Å": {"Ga1": "Cl2 2.20", "Cl2": "Ga1 2.20"}, "bader_charges_e": {"Ga1": 0.65, "Cl2": -0.65}, "homo_lumo_gap_eV": {"r²SCAN+rVV10": 4.64, "HSE06-D3(BJ)": 5.15}}, {"state": "GaCl on the surface", "formula": "GaIn₄₈B₃N₄₈H₁₈ClF₉", "forms_relaxed_by_dft": 6, "bonded_neighbours_Å": {"Ga127": "H119 1.95, H118 1.95, Cl128 2.57", "Cl128": "In5 2.48, Ga127 2.57"}, "bader_charges_e": {"Ga127": 0.66, "Cl128": -0.65}, "gap_eV": {"r²SCAN+rVV10": 1.25, "HSE06-D3(BJ)": 1.69}, "band_edges_from_the_vacuum_eV": {"r²SCAN+rVV10": {"highest_filled": -6.28, "lowest_empty": -5.03}, "HSE06-D3(BJ)": {"highest_filled": -6.53, "lowest_empty": -4.84}}, "dipole_e_Å": 0.93, "positions_Å": "In5 10.21 3.54 17.15; H118 9.89 0.19 19.07; H119 7.48 1.58 19.07; Ga127 8.86 1.19 20.39; Cl128 10.09 3.32 19.62"}]}, "run_times": ["relaxations with the learned potential PET-MAD and D3(BJ), 2 runs (128 atoms): 81 to 83 s each on 8 vCPUs (AMD EPYC, Intel Xeon).", "r²SCAN+rVV10 relaxation in our DFT code, with the learned potential PET-MAD choosing the steps, 7 runs (126 to 128 atoms): 92 to 252 s each on 16 vCPUs (AMD EPYC, AMD EPYC 9R45, Intel Xeon).", "r²SCAN+rVV10 single point in our DFT code, with a search for lower electronic states, 7 runs (126 to 128 atoms): 223 to 1,022 s each on 16 vCPUs (AMD EPYC, Intel Xeon).", "rev-vdW-DF2 single point in our DFT code, with a search for lower electronic states, 2 runs (126 to 128 atoms): 177 to 393 s each on 16 vCPUs (AMD EPYC, Intel Xeon).", "RPBE single point in our DFT code, with a search for lower electronic states, 2 runs (126 to 128 atoms): 140 to 354 s each on 16 vCPUs (Intel Xeon).", "HSE06-D3(BJ) single point in our DFT code, with a search for lower electronic states (126 atoms): 1,458 s on 16 vCPUs (AMD EPYC).", "a run of our DFT code that needed more memory (126 atoms): 1,244 s on 16 vCPUs (AMD EPYC).", "ωB97M-V single point in our DFT code, with a search for lower electronic states (126 atoms): 3,517 s on 32 vCPUs (AMD EPYC 9755).", "r²SCAN+rVV10 relaxation of a molecule in our DFT code, with the learned potential PET-MAD choosing the steps (2 atoms): 22 s on 8 vCPUs (AMD EPYC).", "r²SCAN+rVV10 single point of a molecule in our DFT code, with a search for lower electronic states (2 atoms): 35 s on 8 vCPUs (AMD EPYC).", "rev-vdW-DF2 single point of a molecule in our DFT code, with a search for lower electronic states (2 atoms): 21 s on 8 vCPUs (AMD EPYC).", "RPBE single point of a molecule in our DFT code, with a search for lower electronic states (2 atoms): 11 s on 8 vCPUs (AMD EPYC).", "HSE06-D3(BJ) single point of a molecule in our DFT code, with a search for lower electronic states (2 atoms): 19 s on 8 vCPUs (AMD EPYC).", "ωB97M-V single point of a molecule in our DFT code, with a search for lower electronic states (2 atoms): 43 s on 8 vCPUs (AMD EPYC).", "HSE06-D3(BJ) single point in our DFT code, with a search for lower electronic states (128 atoms): 31 s on one H100.", "ωB97M-V single point in our DFT code, with a search for lower electronic states (128 atoms): 82 s on one H100."]}